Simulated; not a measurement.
{"formula": "YNi4Au3O12", "space_group": "Im-3", "property": "magnetic moments under pressure", "method": {"name": "r²SCAN+U (U = 2.4 eV on Ni), from cells of slightly less and more volume with the shape and atoms relaxed, at 0 K", "program": "dft", "known_error": "In our tests of r²SCAN on three strongly magnetic metals, the net moment's fall with pressure was within 12% of the measured one in two of them, but three times too small in YFe₂, and in 29 crystals whose d ln m/d ln V was 1 or more, another meta-GGA found no magnetic order in half, and typically differed by a factor of two in the rest."}, "notes": ["The values leave out spin–orbit coupling.", "The remaining notes are on the crystal's structure and ground state.", "r²SCAN+U can choose the wrong magnetic order, or give one to a crystal that really has none."], "caution": "The crystal's structure or ground state is in some doubt; see the notes after the results.", "structure": {"cell": {"a": 7.415}, "sites": [["Y", "2a", 0, 0, 0], ["Ni", "8c", 0.25, 0.25, 0.25], ["Au", "6b", 0, 0.5, 0.5], ["O", "24g", 0, 0.174, 0.2938]], "relaxed_in": "r²SCAN+U (U = 2.4 eV on Ni)", "starting_structure": "a calculated one from the Open Quantum Materials Database"}, "values": {"log_moment_slope_with_log_volume": 1.52, "hydrostatic_bulk_modulus_GPa": 196}, "ground_state": {"method": "r²SCAN+U", "program": "dft", "energy_above_hull_meV_per_atom": 0, "magnetic_order": "ferromagnetic"}, "notes_on_the_results": {"notes": ["With 2% less and more volume (steps of 0.02 in ln V), and the shape and atoms relaxed, in the same magnetic order, the pressure changes by +4.11 and −3.71 GPa, which is a bulk modulus of 196 GPa.", "The integral of the spin density's size, which is 0.32 μB per atom, changes by −2.97% when squeezed and by +3.09% when stretched, so d ln m/d ln V is 1.52. The net moment doesn't change.", "The remaining notes are on the crystal's structure and ground state.", "The Ni ions lie on a symmetry axis and, by a rough count from the net moment, may have their d level partly filled, and no run started from a Jahn–Teller distortion that alternates from ion to ion. So r²SCAN+U could have missed a gap that needs such a distortion, or an order of the orbitals or charges.", "The crystal comes out as a metal with its U, which suits insulators: a U favours moments, and an order of charges or orbitals that would open a gap can be missed."]}, "run_times": {"this_property": ["r²SCAN+U relaxation in a fixed cell, 3 runs (20 atoms, 8×8×8 k-mesh, spin-polarised): from 22 s (2 steps) to 34 s (3 steps) on 16 vCPUs (AMD EPYC), summing to 87 s."]}}